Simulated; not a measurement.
{"formula": "SrRuO3", "space_group": "R-3c", "property": "dilute substitutional solute", "of": {"solute": "Ni"}, "method": {"name": "r²SCAN supercell, relaxed in a fixed cell and corrected for its strain", "program": "dft", "known_error": "In pure non-magnetic metals, plain r²SCAN missed 22 measured heats of solution by 0.13 eV on average and up to 0.5, 32 changes of volume by 0.6 Å³ and up to 3.8, with transition metals' the worst, and 18 bindings with a vacancy by 0.07 eV and up to 0.2, and all three heats at saturation were 0.3 to 0.7 eV too high; no compound was checked; no magnet was checked in this functional."}, "notes": ["One atom of Ni took the place of one of Ru or Sr or O in a ferromagnetic supercell of 60 atoms that repeats every 9.5 Å, and the atoms were relaxed in the fixed cell. Each of three unlike sites was calculated.", "The remaining notes are on the crystal's structure and ground state.", "Without a U, r²SCAN can turn an insulating oxide or halide with moments into a metal.", "r²SCAN can give a metal moments that are too large, or that the real one lacks, and can choose the wrong order."], "caution": "Some of these results are doubtful; see the notes after them.", "values": {"replaces": "Ru", "heat_of_solution_from_its_element_eV": -1.78, "chemical_potential_of_the_replaced_atom_for_that_heat_from_its_element_eV": -1.2, "heat_of_solution_at_saturation_eV": -0.06, "change_of_volume_Å3_per_solute_atom": -1.1, "solute_moment_μB": 1.7}, "structure": {"cell": {"a": 5.598, "c": 13.414}, "sites": [["Sr", "6a", 0, 0, 0.25], ["Ru", "6b", 0, 0, 0], ["O", "18e", 0.447, 0, 0.25]], "relaxed_in": "r²SCAN", "starting_structure": "a calculated one from the Open Quantum Materials Database"}, "ground_state": {"method": "r²SCAN", "program": "dft", "energy_above_hull_meV_per_atom": 0, "magnetic_order": "ferromagnetic"}, "notes_on_the_results": {"notes": ["Its heat of solution on Ru is −1.78 eV, counted from ferromagnetic fcc Ni (space group Fm-3m), so dissolving it gives off heat. That is for the growth of the host that favours the solute most, with a chemical potential, counted from the element at 0 K, of −1.20 eV for Ru, in equilibrium with solid Sr₅Ru₄O₁₅ (structure by analogy). The heat would be 0.71 eV on Sr and 3.90 eV on O, in the growth that favours each. So those differences needn't be site preferences. The Ni prefers the site of Ru to that of Sr by 2.49 eV where the host is grown poorest in Ru or Sr, and the site of Ru to that of Sr by 2.39 eV where it is poorest in O. At saturation the heat on Ru is −0.06 eV, with chemical potentials, counted from the elements at 0 K, of −0.52 eV for Ni and 0.00 eV for Ru, in equilibrium with solid Sr₃NiRu₂O₉ from Alexandria. That heat depends on how stable solid Sr₃NiRu₂O₉ really is, for which only a predicted structure was used. With little or no cost even then, it may dissolve far beyond the dilute limit, or form a compound that isn't listed.", "With the Ni on Ru, relaxing moves the nearest atoms: 6 O by 0.04 Å outwards. The Ni stays on the site, and as nearest neighbours has 6 O at 2.03 Å. By the cell's stress and the host's bulk modulus, each atom of Ni would shrink the crystal by 1.1 Å³, or 9% of a mean atom's volume. The Ni has a moment of 1.66 μB, along the host's. It changes the crystal's net moment by +2.00 μB.", "On Sr the Ni would change the volume by −2.8 Å³, ends 1.03 Å off the site, has a moment of 1.58 μB along the host's, and has 5 O at 2.03 to 2.08 Å. On O it would change the volume by +11.7 Å³, ends 0.81 Å off the site, has a moment of 0.35 μB along the host's, and has 2 O at 1.93 to 1.95 Å and 2 Ru at 2.23 Å.", "No site between the atoms was calculated. Each cell was relaxed again after the Ni had been pushed 0.3 Å off its place, so that no symmetry could hold it. That lowered the cell's energy by 0.82 eV for the lone Ni on O, and the results above are for that form. A lower form may still have been missed. Zero-point motion and the entropy of vibrations are left out.", "The remaining notes are on the crystal's structure and ground state.", "The Ru ions lie on a symmetry axis and, by a rough count from the net moment, may have their d level partly filled, and no run started from a Jahn–Teller distortion that alternates from ion to ion. So r²SCAN could have missed a gap that needs such a distortion, or an order of the orbitals or charges.", "The ground state leaves out spin–orbit coupling, which is strong on Ru, and can change or remove the moments, and with them the order and any gap."]}, "run_times": {"this_property": ["Choice of a supercell: 2 s on 16 vCPUs (AMD EPYC).", "r²SCAN single point, 15 runs (spin-polarised): from 17 s (10 atoms, 1,296 k-points) to 19 min (60 atoms, 6×6×6 k-mesh) on 16 vCPUs, summing to 42 min.", "r²SCAN relaxation in a fixed cell, 12 runs (60 atoms, 3×3×3 k-mesh, spin-polarised): from 47 s (5 steps) to 3.6 min (12 steps) on 16 vCPUs, summing to 21 min.", "Together these used 17 vCPU-hours.", "Its runs, timed or not, include those on the perfect crystal, but not any shared ones behind its elements' energies and its competing phases."]}}